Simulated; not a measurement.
{"formula": "KLiTiTe3", "space_group": "P2_1/m", "property": "effective masses", "method": {"name": "r²SCAN+rVV10 without spin–orbit coupling or phonons, as the bare bands' conductivity masses, averaged over each edge's carriers at 300 K", "program": "The DFT code and BoltzTraP2 26.3.1"}, "notes": ["A carrier's mass is the harmonic mean over directions.", "The distance to the next band is the least at one k-point, among the states within 0.1 eV of the edge.", "Spin–orbit coupling on its heavy atoms can change the masses markedly.", "Coordinates of k are in the reciprocal axes of the conventional cell.", "The remaining notes are on the crystal's structure and ground state.", "With spin–orbit coupling a gap in r²SCAN+rVV10 is usually too narrow, so it needn't be nearer the real one than the gap without."], "caution": "Some of these results are doubtful; see the notes after them.", "values": {"electron_mass_mₑ": 1.0, "electron_masses_by_direction_mₑ": {"along b": 0.46, "along a": 1.4, "normal to the ab plane": 28}, "electron_density_of_states_mass_mₑ": 1.7, "effective_density_of_conduction_states_at_300_K_per_cm3": 5.6e+19, "conduction_bottom_at": "zone-boundary point k = (0, 0, 0.5)", "distance_to_the_next_conduction_band_eV": 0.09, "hole_mass_mₑ": 0.26, "hole_masses_by_direction_mₑ": {"along b": 0.088, "at 3° from a": 8.0, "at 3° from the normal to the ab plane": 9.1}, "hole_density_of_states_mass_mₑ": 1.2, "effective_density_of_valence_states_at_300_K_per_cm3": 3.4e+19, "valence_top_at": "Γ", "distance_to_the_next_valence_band_eV": 0.11}, "structure": {"cell": {"a": 8.458, "b": 4.083, "c": 10.691, "beta": 110.24}, "sites": [["K", "2e", 0.2288, 0.25, 0.1973], ["Li", "2e", 0.429, 0.25, 0.8971], ["Ti", "2e", 0.8067, 0.25, 0.3387], ["Te", "2e", 0.4093, 0.25, 0.6413], ["Te", "2e", 0.7635, 0.25, 0.0736], ["Te", "2e", 0.9469, 0.25, 0.6212]], "relaxed_in": "r²SCAN+rVV10", "starting_structure": "a calculated one from the Alexandria database"}, "ground_state": {"method": "r²SCAN+rVV10", "program": "dft", "energy_above_hull_meV_per_atom": 27, "magnetic_order": "none"}, "notes_on_the_results": {"notes": ["The gap of these bands, 0.12 eV, is well under HSE06's with spin–orbit coupling, 0.32, so a light band's mass is probably too light.", "The remaining notes are on the crystal's structure and ground state.", "In r²SCAN+rVV10, a gap as narrow as this crystal's is often half the real one, or less.", "Spin–orbit coupling takes the ground state's density of states at the Fermi level from 0.00 to 0.06 per eV per atom."], "on_the_method": {"known_error": "These bands' gap is far from HSE06's, which our tests don't cover, and a light band's mass can then be off by a factor of two or more."}}, "run_times": {"this_property": ["r²SCAN+rVV10 single point with band energies, 6 runs (12 atoms, 60 k-points): from 8 s (bands at 49 k-points) to 23 s (bands at 320 k-points) on 16 vCPUs, summing to 97 s.", "BoltzTraP2, band interpolation and Boltzmann transport (12 atoms, 6 bands, 668 irreducible k-points): 19 s on 4 vCPUs (AMD EPYC).", "Together these used 27 vCPU-minutes."]}}